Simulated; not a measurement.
{"formula": "LiPSe2", "space_group": "Cc", "property": "Bader charges", "method": {"name": "r²SCAN, with Bader's analysis of the density", "program": "our DFT code", "known_error": "In our tests on over 100 crystals, our DFT code's and VASP's mean charges of an element differed by 0.01 e in the median, and by about 0.3 e at most, in perchlorates, where our DFT code's match a calculation with all the electrons."}, "notes": ["Sites are numbered by element in the order of the structure's list, and are given only where an element's atoms differ by 0.05 e or more.", "A Bader charge is not an oxidation state: in a salt it's usually smaller, and in an alloy it also counts how the atoms share the space.", "Our own script averages the atoms' charges, and gives any maximum of the density on a bond between two like atoms of a non-metal or metalloid to those atoms.", "The remaining notes are on the crystal's structure and ground state.", "The gap in r²SCAN is typically 20 to 30% too narrow, by our tests."], "values": {"mean_charges_e": {"Li": 0.9, "P": 0.35, "Se": -0.63}, "charges_of_unlike_sites_e": {"Se1": -0.83, "Se2": -0.43}, "mean_basin_volumes_Å3": {"Li": 4.0, "P": 19.5, "Se": 32.1}}, "structure": {"cell": {"a": 12.273, "b": 5.597, "c": 5.513, "beta": 112.18}, "sites": [["Li", "4a", 0, 0.2253, 0], ["P", "4a", 0.2099, 0.2935, 0.6586], ["Se", "4a", 0.0152, 0.2671, 0.518], ["Se", "4a", 0.2534, 0.3043, 0.2802]], "relaxed_in": "r²SCAN", "starting_structure": "a calculated one, made by putting other elements into a structure from the Materials Project or the Crystallography Open Database and relaxing it with the learned potential PET-OMat"}, "ground_state": {"method": "r²SCAN", "program": "our DFT code", "energy_above_hull_meV_per_atom": 71, "magnetic_order": "none"}, "run_times": {"this_property": ["Our DFT code, r²SCAN single point with Bader charges (8 atoms, 216 k-points): 27 s on 4 vCPUs (Intel Xeon)."]}}